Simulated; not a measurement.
{"formula": "CrV4S8", "space_group": "P6_3/mmc", "property": "electric field gradients and quadrupole couplings", "method": {"name": "r²SCAN", "program": "dft", "known_error": "In our tests on 74 crystals, none a known magnet or with a U, 83 quadrupole couplings lay typically 10% from the measured ones, but small ones can be far off, and in four salts with nearly degenerate d orbitals Fe's Mössbauer splittings were mostly 1.6 to 3 times too large."}, "notes": ["The gradients are for atoms at rest. Vzz is the tensor's principal value of largest size. A coupling is the size of eQVzz/h, for the isotope's tabulated quadrupole moment Q (Stone, IAEA, INDC(NDS)-0833, 2021). A site's number counts its element's sites in the structure's order.", "The remaining notes are on the crystal's structure and ground state.", "r²SCAN can choose the wrong magnetic order, or give one to a crystal that really has none."], "caution": "Some of these results are doubtful; see the notes after them.", "structure": {"cell": {"a": 6.43, "c": 11.896}, "sites": [["Cr", "2a", 0, 0, 0], ["V", "2b", 0, 0, 0.25], ["V", "6h", 0.4925, 0.985, 0.25], ["S", "4f", "1/3", "2/3", 0.1242], ["S", "12k", 0.1662, 0.3324, 0.6277]], "relaxed_in": "r²SCAN", "starting_structure": "a guess, made by putting other elements into another crystal's structure, and relaxing or resizing it with learned potentials"}, "values": {"sites": {"Cr": {"Vzz_1e21_V_per_m2": -1.52, "asymmetry": 0.01, "isotope": "53Cr", "quadrupole_coupling_size_MHz": 5.51, "highest_NQR_line_MHz": 2.76}, "V1": {"Vzz_1e21_V_per_m2": -4.03, "asymmetry": 0.55, "Vzz_axis": "along c", "isotope": "51V", "quadrupole_coupling_size_MHz": 5.07, "highest_NQR_line_MHz": 1.05}, "V2": {"Vzz_1e21_V_per_m2": 3.28, "asymmetry": 0.96, "isotope": "51V", "quadrupole_coupling_size_MHz": 4.13, "highest_NQR_line_MHz": 0.798}, "S1": {"Vzz_1e21_V_per_m2": -4.46, "asymmetry": 0.06, "isotope": "33S", "quadrupole_coupling_size_MHz": 7.48, "highest_NQR_line_MHz": 3.74}, "S2": {"Vzz_1e21_V_per_m2": 2.51, "asymmetry": 0.82, "isotope": "33S", "quadrupole_coupling_size_MHz": 4.21, "highest_NQR_line_MHz": 2.33}}}, "ground_state": {"method": "r²SCAN", "program": "dft", "energy_above_hull_meV_per_atom": 44, "magnetic_order": "antiferromagnetic"}, "notes_on_the_results": {"notes": ["By Löwdin's projections, V1's d orbitals hold 3.90 electrons, and dxy + dx²−y² − (dxz + dyz)/2 − dz² is −0.08, with z along the axis of Vzz; V2's d orbitals hold 3.88 electrons, and dxy + dx²−y² − (dxz + dyz)/2 − dz² is +0.13, with z along the axis of Vzz. These counts move charge from anions to cations, so they compare only between sites with like neighbours, and to about 0.03 electron. A positive imbalance makes Vzz more positive, but uneven p orbitals, which aren't counted, often outweigh it.", "The gradients are those of the magnetic state, whose order, uneven filling of the orbitals or slight distortion can give a site a gradient or an asymmetry that the structure's symmetry forbids. Where it makes a site's atoms differ, the largest is given. Vzz runs from −3.26 to +3.28 at V2 and from −2.41 to +2.51 at S2. An NQR line leaves out the hyperfine field of that order, which would split it.", "Where the asymmetry is near 1, Vzz's sign and axis say little.", "The remaining notes are on the crystal's structure and ground state.", "In its magnetic order, a distortion shifts atoms by up to 0.03 Å, which is averaged out in the structure that is given.", "Calculated moments can open a gap as narrow as this crystal's in one that is really a metal, as r²SCAN's do in TaSe₂, though a real gap may also be wider."]}, "run_times": {"this_property": ["r²SCAN single point with electric field gradients (52 atoms, 160 k-points, spin-polarised): 7.0 min on 16 vCPUs (AMD EPYC).", "r²SCAN single point (52 atoms, 160 k-points, spin-polarised): 7.6 min on 16 vCPUs (AMD EPYC).", "Together these used 3.9 vCPU-hours."]}}